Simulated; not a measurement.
{"material": "amorphous La₇₂Al₁₅Hf₁₃ oxynitride with 41% N", "family": "amorphous high-κ oxides", "design": {"base": "La", "second": "Hf", "second_percent": 13, "third": "Al", "third_percent": 15, "fourth": null, "fourth_percent": 0, "nitrogen": 41}, "nominal_atomic_percent": {"Al": 6.53, "Hf": 5.66, "La": 31.32, "N": 23.16, "O": 33.33}, "method": "One cell of this glass, which learned potentials quenched from the melt and DFT then relaxed. One cell's values scatter about the glass's. Springs kept the hot anions from pairing. So fast a quench leaves more disorder than a real glass has, and the composition may really crystallise or unmix. VASP then calculated the cells in r²SCAN+rVV10 at one k-point, without spin. A cell counts as relaxed if no force is over 0.15 eV/Å. A learned potential proposes how the ions follow a strain or a field, and directions in which it slides are pinned. That can leave one cell's modulus a fifth too high. The moduli are Voigt's averages, an upper bound. Neighbours are counted within 1.32 times the cation's usual distance to its three nearest anions, and their means are over the cations. The mean bond length averages each kind of bond's median. The formation energy is from the elements' crystals and molecules, whose runs had their own cutoff and k-meshes, with no correction. The electrons' responses are plain r²SCAN's. The spectrum is of independent electrons on a finer mesh, with the empty bands raised by HSE06's shift. Tauc's line is fitted where α is 30,000 to 200,000 per cm, and no gap is given where it ends well below the cells' lowest transitions. The index is at 633 nm, from ε∞ in a finite field, with that spectrum's dispersion.", "check_against_measurements": {"summary": "Against measurements on dense films and bulk glasses of oxides and oxynitrides, this method's mean error, and its root-mean-square error in a change, were: density 1% low and 5% (45 cases); Young's modulus 18% low and 21% (29 cases); index 1% high and 3% (34 cases); dielectric constant κ 3% low and 37% (76 cases); Tauc gap 13% low and 23% (31 cases, and 1 with no value). Over amorphous materials of all sorts, they were 1% high and 2% for 50 bond lengths, and 1% high and 13% for 53 coordination numbers. No formation energy or thermal conductivity was compared.", "properties": {"density": {"bar": "met", "least_change_taken_as_resolved": "12%"}, "Young's modulus": {"bar": "missed, with an error in a change of 21% (23% among films), against a bar of 11% and 64% for predicting no change", "least_change_taken_as_resolved": "26%"}, "refractive index": {"bar": "missed, with an error in a change of 4.1% among films, against a bar of 3.5% and 19% for predicting no change", "least_change_taken_as_resolved": "7%"}, "dielectric constant κ": {"bar": "missed, with an error in a change of 37% (45% among films), against a bar of 15% and 90% for predicting no change", "least_change_taken_as_resolved": "57%"}, "Tauc gap": {"bar": "missed, with an error in a change of 23%, against a bar of 9% and 39% for predicting no change", "least_change_taken_as_resolved": "26%"}, "mean bond length": {"bar": "missed, with an error in a change of 2.7% among films, against a bar of 2% and 22% for predicting no change", "least_change_taken_as_resolved": "4%"}, "mean coordination number": {"bar": "missed, with an error in a change of 13% (15% among films), against a bar of 10% and 69% for predicting no change", "least_change_taken_as_resolved": "17%"}}}, "known_limit": "In the comparison with measurements, five of nine films with much La or Zr had a calculated κ of 1.6 to 1.8 times the measured one, though two of LaLuO₃ had a third too little. So a rise in κ that comes from adding either may not be real.", "atoms_in_the_cell": {"Al": 7, "Hf": 5, "La": 32, "N": 23, "O": 34}, "density_g_per_cm3": 6.101, "youngs_modulus_gpa": 75.444, "mean_coordination": 5.386, "mean_bond_length_angstrom": 2.385, "formation_energy_ev_per_atom": -2.695, "bulk_modulus_gpa": 79.455, "shear_modulus_gpa": 28.114, "failures": [], "structure_from_the_learned_potential": {"cubic_cell_side_angstrom": 12.059, "positions_angstrom": {"Al": [[4.799, 9.586, 3.503], [5.729, 3.321, 4.58], [5.704, 4.321, 1.67], [2.163, 4.706, 8.915], [3.683, 8.123, 9.765], [11.727, 9.958, 3.549], [1.212, 10.757, 10.438]], "Hf": [[10.502, 10.019, 9.739], [8.73, 3.039, 9.807], [8.481, 2.98, 2.789], [4.56, 3.164, 6.987], [6.848, 1.7, 0.217]], "La": [[2.465, 5.987, 0.06], [0.808, 7.428, 9.105], [5.875, 4.842, 10.505], [10.291, 6.858, 4.382], [8.875, 9.834, 6.675], [8.391, 9.671, 2.835], [6.888, 0.317, 9.058], [10.757, 0.983, 8.052], [8.56, 5.911, 1.083], [10.348, 0.459, 0.523], [11.53, 3.972, 2.586], [11.861, 4.278, 10.955], [4.44, 9.976, 6.681], [6.476, 6.995, 4.44], [7.01, 8.641, 10.012], [2.685, 4.081, 3.132], [4.692, 0.884, 2.836], [9.689, 6.652, 8.558], [1.654, 11.259, 1.86], [1.955, 7.726, 3.964], [3.001, 2.277, 0.078], [3.807, 6.578, 6.976], [10.534, 0.588, 4.415], [11.282, 8.299, 0.549], [2.09, 1.046, 5.131], [8.586, 3.823, 6.061], [2.463, 1.078, 8.747], [0.246, 4.09, 6.399], [6.679, 0.388, 5.424], [5.119, 7.473, 1.21], [0.615, 10.117, 6.661], [4.318, 10.836, 11.766]], "N": [[2.548, 1.383, 2.399], [7.297, 3.464, 1.159], [2.324, 0.056, 11.054], [10.224, 1.953, 2.409], [5.849, 4.558, 6.043], [6.266, 8.723, 2.753], [11.724, 10.436, 11.454], [3.718, 10.21, 2.093], [4.365, 8.262, 4.92], [9.603, 7.725, 2.165], [3.091, 6.345, 9.469], [0.719, 11.331, 4.26], [2.883, 4.29, 7.254], [4.516, 2.003, 5.356], [9.298, 4.683, 3.502], [0.319, 5.139, 8.673], [4.559, 4.621, 0.223], [4.864, 3.471, 3.005], [6.957, 2.462, 10.423], [7.393, 2.419, 4.416], [0.385, 6.654, 11.296], [5.006, 0.983, 0.496], [9.143, 11.3, 9.065]], "O": [[6.38, 5.859, 2.354], [10.393, 2.213, 10.559], [8.543, 4.98, 9.735], [2.685, 11.467, 6.948], [10.064, 5.577, 6.516], [6.808, 6.684, 11.504], [7.997, 7.98, 8.024], [8.519, 11.302, 4.683], [3.011, 6.523, 2.298], [4.777, 1.753, 8.418], [9.502, 8.479, 10.603], [6.142, 10.741, 10.365], [4.625, 8.412, 11.204], [2.162, 3.403, 10.138], [11.413, 8.9, 4.915], [0.536, 5.827, 4.198], [10.69, 11.417, 6.494], [2.324, 9.316, 9.963], [1.98, 7.994, 6.776], [8.542, 2.238, 8.02], [10.962, 8.789, 8.132], [10.45, 4.689, 0.639], [0.878, 1.793, 7.259], [1.42, 4.069, 0.965], [4.799, 8.354, 8.406], [10.465, 2.456, 6.005], [1.043, 3.005, 4.431], [0.668, 8.989, 2.43], [6.64, 10.935, 7.175], [0.33, 11.201, 8.906], [5.121, 11.046, 4.513], [8.176, 0.283, 0.655], [8.352, 8.266, 4.889], [10.598, 10.863, 2.483]]}}, "structure_relaxed_by_dft": {"cubic_cell_side_angstrom": 12.027, "positions_angstrom": {"Al": [[4.801, 9.554, 3.512], [5.712, 3.332, 4.554], [5.681, 4.291, 1.641], [2.168, 4.689, 8.854], [3.668, 8.096, 9.721], [11.668, 9.928, 3.584], [1.218, 10.72, 10.43]], "Hf": [[10.507, 10.007, 9.74], [8.672, 3.046, 9.736], [8.473, 2.985, 2.804], [4.546, 3.173, 6.948], [6.851, 1.679, 0.23]], "La": [[2.494, 5.961, 0.044], [0.805, 7.382, 9.055], [5.796, 4.864, 10.389], [10.271, 6.864, 4.351], [8.914, 9.805, 6.613], [8.376, 9.7, 2.844], [6.884, 0.297, 9.049], [10.749, 1.026, 8.078], [8.494, 5.927, 1.044], [10.325, 0.428, 0.547], [11.498, 4.019, 2.549], [11.864, 4.248, 10.915], [4.474, 9.955, 6.677], [6.501, 6.971, 4.395], [7.018, 8.631, 9.981], [2.664, 3.991, 3.162], [4.7, 0.871, 2.846], [9.669, 6.66, 8.547], [1.622, 11.185, 1.879], [2.017, 7.703, 3.959], [3.034, 2.269, 0.076], [3.835, 6.57, 6.924], [10.593, 0.661, 4.433], [11.24, 8.228, 0.554], [2.103, 1.011, 5.149], [8.532, 3.86, 6.094], [2.48, 1.058, 8.737], [0.233, 4.113, 6.338], [6.705, 0.423, 5.456], [5.069, 7.461, 1.24], [0.611, 10.098, 6.671], [4.289, 10.778, 11.762]], "N": [[2.58, 1.333, 2.403], [7.278, 3.43, 1.193], [2.336, 0.051, 11.035], [10.229, 1.983, 2.393], [5.816, 4.577, 6.019], [6.267, 8.742, 2.707], [11.726, 10.375, 11.474], [3.636, 10.063, 2.133], [4.401, 8.219, 4.895], [9.528, 7.715, 2.161], [3.086, 6.316, 9.423], [0.776, 11.231, 4.284], [2.873, 4.294, 7.183], [4.473, 2.022, 5.313], [9.26, 4.702, 3.498], [0.32, 5.111, 8.64], [4.562, 4.559, 0.172], [4.835, 3.454, 2.982], [6.932, 2.436, 10.4], [7.377, 2.455, 4.437], [0.441, 6.647, 11.251], [5.011, 0.959, 0.512], [9.134, 11.293, 9.144]], "O": [[6.336, 5.827, 2.325], [10.361, 2.254, 10.476], [8.396, 4.962, 9.526], [2.705, 11.417, 6.966], [10.031, 5.611, 6.483], [6.773, 6.677, 11.429], [7.987, 7.984, 8.005], [8.526, 11.347, 4.667], [3.014, 6.411, 2.34], [4.777, 1.732, 8.347], [9.52, 8.423, 10.582], [6.065, 10.691, 10.34], [4.536, 8.354, 11.202], [2.201, 3.401, 10.087], [11.147, 9.0, 4.971], [0.542, 5.784, 4.228], [10.691, 11.468, 6.498], [2.312, 9.297, 9.881], [1.982, 7.983, 6.678], [8.454, 2.185, 7.983], [10.93, 8.807, 8.101], [10.408, 4.759, 0.579], [0.897, 1.768, 7.249], [1.413, 4.028, 0.947], [4.81, 8.319, 8.387], [10.414, 2.498, 6.037], [0.921, 2.894, 4.393], [0.585, 8.871, 2.503], [6.669, 10.885, 7.153], [0.307, 11.183, 8.925], [5.132, 11.017, 4.511], [8.143, 0.234, 0.691], [8.309, 8.277, 4.88], [10.62, 10.877, 2.483]]}}, "run_times": ["melt and quench on the learned potential PET-MAD-S 1.6 (with VASP's single points, to correct its pressure), 6 runs (99 to 101 atoms): 3,905 to 7,721 s each on 4 vCPUs (AMD EPYC, Intel Xeon).", "r²SCAN+rVV10 relaxation in VASP, 6 runs (99 to 101 atoms): 822 to 2,454 s each on 16 vCPUs (AMD EPYC, Intel Xeon).", "r²SCAN response to a field in VASP, 4 runs (99 to 101 atoms): 2,985 to 4,567 s each on 16 vCPUs (AMD EPYC).", "r²SCAN+rVV10 force constants in VASP, 4 runs (99 to 101 atoms): 1,117 to 1,719 s each on 16 vCPUs (AMD EPYC, Intel Xeon).", "r²SCAN+rVV10 elastic constants in VASP, 6 runs (99 to 101 atoms): 1,943 to 7,980 s each on 16 vCPUs (AMD EPYC, Intel Xeon).", "HSE06 levels in VASP, 4 runs (99 to 101 atoms): 352 to 664 s each on 16 vCPUs (AMD EPYC).", "r²SCAN optical spectrum in VASP, 4 runs (99 to 101 atoms): 1,613 to 1,920 s each on 16 vCPUs (AMD EPYC, Intel Xeon).", "r²SCAN response to a field in VASP (again, by damped steps, as the Born charges had missed their sum rule) (101 atoms): 4,726 s on 16 vCPUs (AMD EPYC)."]}